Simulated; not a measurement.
{"formula": "BaY2F8", "space_group": "P4/mmm", "property": "electric field gradients and quadrupole couplings", "method": {"name": "r²SCAN", "program": "dft", "known_error": "In our tests on 74 crystals, 83 quadrupole couplings of various elements lay typically 10% from the measured ones, and within 25% four times in five, though small ones can be far off."}, "notes": ["The gradients are for atoms at rest. Vzz is the tensor's principal value of largest size. A coupling is the size of eQVzz/h, for the isotope's tabulated quadrupole moment Q (Stone, IAEA, INDC(NDS)-0833, 2021).", "The remaining notes are on the crystal's structure and ground state.", "The gap of a halide in r²SCAN is typically 25 to 35% too narrow, by our tests."], "values": {"sites": {"Ba": {"Vzz_1e21_V_per_m2": -19.6, "asymmetry": 0.0, "Vzz_axis": "along c", "isotope": "137Ba", "quadrupole_coupling_size_MHz": 112, "highest_NQR_line_MHz": 55.8}, "Y": {"Vzz_1e21_V_per_m2": 2.9, "asymmetry": 0.52}, "F": {"Vzz_1e21_V_per_m2": -3.45, "asymmetry": 0.72}}}, "structure": {"cell": {"a": 5.391, "c": 6.305}, "sites": [["Ba", "1a", 0, 0, 0], ["Y", "2e", 0, 0.5, 0.5], ["F", "8r", 0.2465, 0.2465, 0.2996]], "relaxed_in": "r²SCAN", "starting_structure": "a calculated one from the Alexandria database"}, "ground_state": {"method": "r²SCAN", "program": "dft", "energy_above_hull_meV_per_atom": 104, "magnetic_order": "none"}, "notes_on_the_results": {"notes": ["The remaining notes are on the crystal's structure and ground state.", "The crystal lies 104 meV per atom above another structure of this formula, one from the Materials Project in space group C2/m."]}, "run_times": {"this_property": ["r²SCAN single point with electric field gradients (11 atoms, 200 k-points): 7 s on 4 vCPUs (AMD EPYC)."]}}